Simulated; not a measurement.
{"formula": "C8H8CdN6S2", "space_group": "P2_1/c", "property": "band gap under pressure", "method": {"name": "r²SCAN+rVV10, from cells of slightly less and more volume with the shape and atoms relaxed, at 0 K", "program": "dft", "known_error": "In our tests of r²SCAN on nine mostly stiff crystals without moments, the gap's dE/d ln V was on average 1.0 eV from the measured one and its dE/dP 7 meV per GPa, though a soft crystal's error per GPa can be many times that."}, "notes": ["Its molecules, chains or layers are only weakly bound to one another, so the modulus, and any slope per GPa, is rough.", "The remaining notes are on the crystal's structure and ground state.", "The gap in r²SCAN+rVV10 is typically 20 to 30% too narrow, by our tests."], "values": {"gap_slope_with_pressure_meV_per_GPa": -110, "gap_slope_with_log_volume_eV": 1.74, "least_direct_gap_slope_with_log_volume_eV": 1.66, "hydrostatic_bulk_modulus_GPa": 15.7}, "structure": {"cell": {"a": 7.689, "b": 5.641, "c": 14.198, "beta": 107.77}, "sites": [["Cd", "2a", 0, 0, 0], ["C", "4e", 0.0833, -0.0015, 0.3972], ["C", "4e", 0.3555, 0.6881, 0.134], ["C", "4e", 0.4365, 0.0322, 0.0945], ["C", "4e", 0.4585, 0.199, 0.3282], ["N", "4e", 0.1196, 0.1746, 0.4429], ["N", "4e", 0.2915, 0.6031, 0.5857], ["N", "4e", 0.4108, 0.082, 0.854], ["H", "4e", 0.2647, 0.5455, 0.1378], ["H", "4e", 0.2821, 0.0166, 0.8393], ["H", "4e", 0.3583, 0.0744, 0.2863], ["H", "4e", 0.4342, 0.2085, 0.0647], ["S", "4e", 0.0294, 0.7448, 0.8323]], "relaxed_in": "r²SCAN+rVV10", "starting_structure": "a measured one from the Crystallography Open Database"}, "ground_state": {"method": "r²SCAN+rVV10", "program": "dft", "energy_above_hull_meV_per_atom": 196, "band_gap_eV": 4.58, "magnetic_order": "none"}, "notes_on_the_results": {"notes": ["With 2% less and more volume (steps of 0.02 in ln V), and the shape and atoms relaxed, the pressure changes by +0.34 and −0.29 GPa, which is a bulk modulus of 15.7 GPa. Each 1% of volume changes a by 0.28%, b by 0.28% and c by 0.50%, and the angles too.", "The r²SCAN+rVV10 gap changes by −34 meV when squeezed and by +35 meV when stretched, so dE/d ln V is 1.74 eV and dE/dP is −110.4 meV per GPa.", "The least direct gap changes by −33 meV when squeezed and by +34 meV when stretched, so its dE/d ln V is 1.66 eV and its dE/dP is −105.2 meV per GPa.", "The remaining notes are on the crystal's structure and ground state.", "Its volume ends 6% smaller than in the measured structure from which it began. The calculation leaves out thermal and zero-point expansion."]}, "run_times": {"this_property": ["r²SCAN+rVV10 relaxation in a fixed cell, 9 runs (50 atoms, 72 k-points): from 22 s (5 steps) to 75 s (7 steps) on 16 vCPUs, summing to 5.7 min.", "r²SCAN+rVV10 single point with band energies, 3 runs (50 atoms, 18 k-points, bands at 33 k-points): 12 to 16 s each on 16 vCPUs (AMD EPYC), summing to 40 s.", "Together these used 1.7 vCPU-hours."]}}